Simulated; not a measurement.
{"formula": "Ti2ZnN", "space_group": "P6_3/mmc", "property": "Bader charges", "method": {"name": "r²SCAN, with Bader's analysis of the density", "program": "our DFT code", "known_error": "In our tests on over 100 crystals, our DFT code's and VASP's mean charges of an element differed by 0.01 e in the median, and by about 0.3 e at most, in perchlorates, where our DFT code's match a calculation with all the electrons."}, "notes": ["A Bader charge is not an oxidation state: in a salt it's usually smaller, and in an alloy it also counts how the atoms share the space.", "Our own script averages the atoms' charges, and gives any maximum of the density on a bond between two like atoms of a non-metal or metalloid to those atoms.", "Electrons between the atoms, as in an electride, count as an atom's unless the density has a maximum there."], "structure": {"cell": {"a": 3.005, "c": 13.302}, "sites": [["Ti", "4f", "1/3", "2/3", 0.5846], ["Zn", "2c", "1/3", "2/3", 0.25], ["N", "2a", 0, 0, 0]], "relaxed_in": "r²SCAN", "starting_structure": "a calculated one from the Open Quantum Materials Database"}, "values": {"mean_charges_e": {"Ti": 1.44, "Zn": -0.95, "N": -1.93}, "mean_basin_volumes_Å3": {"Ti": 10.1, "Zn": 20.5, "N": 11.3}}, "ground_state": {"method": "r²SCAN", "program": "our DFT code", "energy_above_hull_meV_per_atom": 39, "magnetic_order": "none"}, "notes_on_the_results": {"notes": ["The remaining notes are on the crystal's structure and ground state.", "The crystal lies 39 meV per atom above another structure of this formula, one from the Materials Project in space group Cmcm."]}, "run_times": {"this_property": ["Our DFT code, r²SCAN single point with Bader charges (8 atoms, 1,024 k-points): 14 s on 4 vCPUs (AMD EPYC)."]}}